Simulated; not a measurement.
{"formula": "SrLaMg2Ru", "space_group": "P4/mmm", "property": "orbital make-up of the electronic states", "method": {"name": "r²SCAN, with Löwdin's projections of the states", "program": "our DFT code", "known_error": "In our tests on 61 crystals, our DFT code and VASP agreed within 0.05 eV on a centre and 1 point on a share nine times in ten, but another choice of orbitals often changes a share by 10 to 60% of itself, and typically moves a centre by 0.1 eV, or by 0.3 for an early metal's d and 0.7 for a metal's p."}, "notes": ["Our DFT code projects the states on free atoms' orbitals, made orthogonal by Löwdin's method, and our own script averages over energy, so counts and shares are approximate.", "A shell's centre is the mean energy of the middle 80% of its filled states, over all its element's atoms, and its marks are the means around their 10% and 90% points. Its count includes its share of the bonds, so a formally empty shell has one too.", "Energies are from the Fermi level, and states are counted down to −12 eV, or −17 for La 5d. A shell may have gaps between its marks, so its centre is a mean and needn't be a level. Weight in a distant band can pull a mark far out, and the centre too.", "Densities of states are of both spins, and are converged to about 5%, except beside narrow peaks and in dips. Those at the Fermi level are averaged over about 0.1 eV, so beside a steep edge they take in its tail.", "The rest of the states lies in shells that aren't named, such as most elements' outer s, or in no orbital, as between the atoms. Most metals' empty p shells aren't projected on, so their neighbours' counts and shares take in part of that weight.", "The empty d shell of Sr is projected on for the shares, and not for the counts.", "The d shells of Sr and La are wide enough to take in part of the neighbours' states, so their weight in the filled states and at the Fermi level can be too high.", "The f shell of La is empty in the free atom, so its count is mixed in from other states, and its weight in the filled states and at the Fermi level depends much on the projection."], "values": {"filled_shells": {"La 5d": {"electrons_per_atom": 2.8, "centre_eV": -1.83, "lower_mark_eV": -2.9, "upper_mark_eV": -0.3}, "La 4f": {"electrons_per_atom": 0.3, "centre_eV": -1.44, "lower_mark_eV": -2.5, "upper_mark_eV": -0.2}, "Ru 4d": {"electrons_per_atom": 7.8, "centre_eV": -2.08, "lower_mark_eV": -2.9, "upper_mark_eV": -1.1}}, "states_at_the_fermi_level_per_eV_per_atom": 0.71, "mean_states_per_eV_per_atom_in_ranges_from_the_fermi_level": {"−1.5 to 0 eV": 0.63, "−0.3 to 0 eV": 0.72, "0 to 0.3 eV": 0.73, "0 to 1.5 eV": 0.71}, "shares_at_the_fermi_level_percent": {"La 5d": 24, "Sr 4d": 22, "Ru 4d": 16, "La 4f": 5, "the rest": 33}, "states_at_the_fermi_level_per_eV_per_atom_of_its_element": {"Sr 4d": 0.77, "La 5d": 0.86, "La 4f": 0.16, "Ru 4d": 0.58}}, "structure": {"cell": {"a": 5.388, "c": 5.075}, "sites": [["Sr", "1a", 0, 0, 0], ["La", "1c", 0.5, 0.5, 0], ["Mg", "2e", 0, 0.5, 0.5], ["Ru", "1d", 0.5, 0.5, 0.5]], "relaxed_in": "r²SCAN", "starting_structure": "a calculated one from the Alexandria database"}, "ground_state": {"method": "r²SCAN", "program": "our DFT code", "energy_above_hull_meV_per_atom": 68, "magnetic_order": "none"}, "notes_on_the_results": {"notes": ["Within 1.5 eV of the Fermi level the density of states, per eV and atom and averaged over about 0.1 eV, is highest (1.03) at +1.35 eV. Within 1.5 eV of the Fermi level it is lowest (0.43) at −0.90 eV."]}, "run_times": {"this_property": ["Our DFT code, r²SCAN single point with density of states, 2 runs (5 atoms, 7×7×7 k-mesh, 1,872-point k-mesh for the density of states): 51 to 52 s each on 4 vCPUs (Intel Xeon).", "Of these, the runs added for the analysis of the shells (methods run: r²SCAN) used 3.4 vCPU-minutes.", "Of these, the runs added for the analysis of the Fermi level (methods run: r²SCAN) used 3.5 vCPU-minutes.", "A calculation may also rest on runs that weren't added for it."]}}